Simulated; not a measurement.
{"formula": "FeNi2Ga3", "space_group": "P4/mmm", "property": "plasma frequency and Fermi velocity", "method": {"name": "r²SCAN", "program": "The DFT code and BoltzTraP2 26.3.1", "known_error": "In our tests on 28 metals, its plasma frequencies missed the measured ones by 13% in the median and were mostly too high, most of all in the magnets Fe and FeSn, at 1.7 and 2.6 times the measured."}, "notes": ["BoltzTraP2 interpolated the bands from 600 irreducible k-points. The sums over the Fermi surface are at 300 K, without spin–orbit coupling, averaged over magnetic domains. The plasma frequency is Drude's, unscreened. All electrons are taken to have one mean free path λ, which isn't calculated. Correlations that make electrons heavier are left out.", "These are the figures of the magnetic order that is given, and can change much with that order.", "The remaining notes are on the crystal's structure and ground state.", "r²SCAN puts the magnetic metals Cr, Fe and Co too low in energy beside many of their compounds, so one that has been made can seem unstable, most of all where that element is among its competing phases.", "r²SCAN can give a metal moments that are too large, or that the real one lacks, and can choose the wrong order."], "caution": "The crystal's structure or ground state is in some doubt; see the notes after the results.", "values": {"plasma_frequency_eV": 4.09, "rms_fermi_velocity_1e5_m_per_s": 4.78, "resistivity_times_mean_free_path_1e-16_ohm_m2": 15.0, "lowest_plasma_frequency_eV": 3.9, "highest_plasma_frequency_eV": 4.43, "resistivity_times_mean_free_path_along_best_axis_1e-16_ohm_m2": 13.9, "resistivity_times_mean_free_path_along_worst_axis_1e-16_ohm_m2": 15.7}, "structure": {"cell": {"a": 2.825, "c": 9.237}, "sites": [["Fe", "1a", 0, 0, 0], ["Ni", "2g", 0, 0, 0.3392], ["Ga", "1d", 0.5, 0.5, 0.5], ["Ga", "2h", 0.5, 0.5, 0.1783]], "relaxed_in": "r²SCAN", "starting_structure": "a calculated one from the Alexandria database"}, "ground_state": {"method": "r²SCAN", "program": "dft", "energy_above_hull_meV_per_atom": 112, "magnetic_order": "antiferromagnetic", "kind_of_order_is_decided_in_this_method": false}, "notes_on_the_results": {"notes": ["The plasma frequency is 3.90 eV in the ab plane and 4.43 along c, with a root mean square of 4.09. On their own k-mesh, these sums have 0.34 states per eV and atom at the Fermi level.", "The resistivity times λ is 15.7 × 10⁻¹⁶ Ω m² in the ab plane and 13.9 along c, with a harmonic mean of 15.0.", "The remaining notes are on the crystal's structure and ground state.", "The magnetic order is undecided, since the lowest states are too close to rank with confidence.", "In its magnetic order, a distortion strains the crystal by up to 3.0%, which is averaged out in the structure that is given."]}, "run_times": {"this_property": ["r²SCAN single point with band energies, 5 runs (12 atoms, 624 k-points, spin-polarised): from 20 s (bands at 105 k-points) to 56 s (bands at 600 k-points) on 16 vCPUs (AMD EPYC), summing to 3.0 min.", "BoltzTraP2, band interpolation and Boltzmann transport, 3 runs (12 atoms): from 7 s (12 bands, 105 irreducible k-points) to 9 s (14 bands, 600 irreducible k-points) on 4 vCPUs (AMD EPYC), summing to 23 s.", "Together these used 50 vCPU-minutes."]}}